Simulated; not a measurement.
{"formula": "Si2(CN2)N2", "space_group": "Aea2", "property": "infrared spectrum", "method": {"name": "r²SCAN, from the harmonic vibrations at Γ and the Born charges", "program": "dft", "known_error": "In our tests of r²SCAN on 200 measured infrared and Raman lines of 41 crystals, half of the frequencies were within 1.6% and nine in ten within 7%, soft ones worst, but no intensity was compared with a measurement."}, "notes": ["By symmetry, the optical modes are 10A2, seen in Raman spectra alone; and 9A1 + 10B1 + 10B2, seen in both Raman and infrared spectra.", "The lines are at their harmonic, transverse frequencies. Stability away from Γ wasn't calculated. Only some are described one by one, mostly the strongest. Intensities are areas, averaged over directions and for a mole of the formula as it's written. A relative one has the largest as 100. Brackets give the direction of the field that is absorbed. Only the main shares of the kinetic energy are given. A line with no motion named may still stretch bonds.", "The remaining notes are on the crystal's structure and ground state.", "The gap in r²SCAN is typically 20 to 30% too narrow, by our tests."], "caution": "Some of these results are doubtful; see the notes after them.", "structure": {"cell": {"a": 5.469, "b": 13.925, "c": 4.85}, "sites": [["Si", "8b", 0.0971, 0.2023, 0], ["C", "4a", 0, 0, 0.0488], ["N", "8b", 0.0289, 0.0856, 0.0552], ["N", "8b", 0.1257, 0.2281, 0.6544]], "relaxed_in": "r²SCAN", "starting_structure": "a calculated one from the Materials Project"}, "values": {"infrared_active_lines": 29, "strongest_line_cm-1": 2333, "its_intensity_km_per_mol": 5114, "total_intensity_km_per_mol": 12586, "highest_polar_longitudinal_frequency_cm-1": 2478, "lines": [{"frequency_cm-1": 99, "symmetry": "B1 (∥ a)", "relative_intensity": 0, "raman_active": true, "kinetic_energy": "N 73%"}, {"frequency_cm-1": 510, "symmetry": "B2 (∥ b)", "relative_intensity": 11, "raman_active": true, "kinetic_energy": "N 73%, Si 25%"}, {"frequency_cm-1": 762, "symmetry": "B2 (∥ b)", "relative_intensity": 32, "raman_active": true, "kinetic_energy": "Si 49%, N 37%", "motion": "stretches Si–N"}, {"frequency_cm-1": 893, "symmetry": "A1 (∥ c)", "relative_intensity": 28, "raman_active": true, "kinetic_energy": "N 71%, Si 29%", "motion": "stretches Si–N"}, {"frequency_cm-1": 898, "symmetry": "B2 (∥ b)", "relative_intensity": 12, "raman_active": true, "kinetic_energy": "N 82%, Si 17%", "motion": "stretches Si–N"}, {"frequency_cm-1": 917, "symmetry": "B1 (∥ a)", "relative_intensity": 32, "raman_active": true, "kinetic_energy": "N 74%, Si 26%", "motion": "stretches Si–N"}, {"frequency_cm-1": 937, "symmetry": "A1 (∥ c)", "relative_intensity": 7, "raman_active": true, "kinetic_energy": "N 80%, Si 20%", "motion": "stretches Si–N"}, {"frequency_cm-1": 998, "symmetry": "B2 (∥ b)", "relative_intensity": 7, "raman_active": true, "kinetic_energy": "N 87%", "motion": "stretches Si–N"}, {"frequency_cm-1": 2272, "symmetry": "B1 (∥ a)", "relative_intensity": 4, "raman_active": true, "kinetic_energy": "C 69%, N 31%", "motion": "stretches C–N antisymmetrically"}, {"frequency_cm-1": 2333, "symmetry": "B2 (∥ b)", "relative_intensity": 100, "raman_active": true, "kinetic_energy": "C 69%, N 31%", "motion": "stretches C–N antisymmetrically"}], "all_absorbing_lines_cm-1": [99, 143, 154, 192, 203, 210, 289, 333, 426, 436, 439, 510, 539, 555, 556, 629, 635, 705, 749, 762, 893, 898, 917, 937, 962, 998, 1626, 2272, 2333], "their_relative_intensities": [0, 0, 0, 0, 0, 0, 1, 1, 0, 4, 1, 11, 1, 1, 0, 2, 0, 0, 1, 32, 28, 12, 32, 7, 0, 7, 0, 4, 100]}, "ground_state": {"method": "r²SCAN", "program": "dft", "energy_above_hull_meV_per_atom": 85, "magnetic_order": "none"}, "notes_on_the_results": {"notes": ["The Born charges, as means over directions and each element's atoms, are 3.81 for Si, 2.04 for C and −2.41 for N.", "In this method a strain lowers the structure's energy, so it is mechanically unstable, and these values are for it undistorted."]}, "run_times": {"this_property": ["r²SCAN DFPT Γ-point phonons, permittivity and Born charges with their ground state (14 atoms, 75 k-points, 144-point k-mesh for the field's response in a reduced basis): 91 s on 16 vCPUs (AMD EPYC)."]}}